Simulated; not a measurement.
{"formula": "Rb3Sr2NpO6", "space_group": "C2/m", "property": "effective masses", "method": {"name": "r²SCAN without spin–orbit coupling or phonons, as the bare bands' conductivity masses, averaged over each edge's carriers at 300 K", "program": "The DFT code and BoltzTraP2 26.3.1"}, "notes": ["A carrier's mass is the harmonic mean over directions.", "The distance to the next band is the least at one k-point, among the states within 0.1 eV of the edge.", "A density-of-states mass is that of one band with both spins which would hold as many carriers.", "The moments are held in their order, which a real crystal may have lost at 300 K. Another order, even of nearly the same energy, can halve or double a heavy mass.", "Values are capped at 50 mₑ. A heavier mass is only rough, and the interpolation's noise can make it far too light.", "In reality an actinide's 5f bands are much changed by spin–orbit coupling and by correlation, which are left out, so the figures for any edge that is made of them are only a rough guide.", "Coordinates of k are in the reciprocal axes of the conventional cell.", "The remaining notes are on the crystal's structure and ground state.", "A partly filled 5f shell has several states in r²SCAN, and a calculation can end in one that is up to 0.1 eV per atom above the lowest, with another gap and another ranking of the magnetic orders.", "The ground state's moments on neptunium are the spins alone, without the orbital moments that spin–orbit coupling brings. The real moments on neptunium, and their order, may be quite different, or they may vanish.", "r²SCAN puts the filled 5f levels of neptunium too high and the empty ones too low, so the real gap may be much wider than r²SCAN's, as it was by 1.5 to 2 eV in our tests of three dioxides.", "With spin–orbit coupling a gap in r²SCAN is usually too narrow, so it needn't be nearer the real one than the gap without.", "r²SCAN can choose the wrong magnetic order, or give one to a crystal that really has none."], "caution": "Some of these results are doubtful; see the notes after them.", "structure": {"cell": {"a": 6.335, "b": 10.9, "c": 6.806, "beta": 107.81}, "sites": [["Rb", "2a", 0, 0, 0], ["Rb", "4g", 0, 0.3309, 0], ["Sr", "4h", 0, 0.1662, 0.5], ["Np", "2d", 0, 0.5, 0.5], ["O", "4i", 0.2697, 0, 0.6839], ["O", "8j", 0.2067, 0.3559, 0.6821]], "relaxed_in": "r²SCAN", "starting_structure": "a calculated one from the Alexandria database"}, "values": {"electron_mass_mₑ": 14, "electron_masses_by_direction_mₑ": {"along a": 7.0, "along b": 15, "normal to the ab plane": "over 50"}, "electron_density_of_states_mass_mₑ": 8.4, "effective_density_of_conduction_states_at_300_K_per_cm3": 6.1e+20, "conduction_bottom_at": "Γ", "distance_to_the_next_conduction_band_of_its_spin_eV": 0.02, "distance_to_the_conduction_bottom_of_the_other_spin_eV": 0.51, "hole_mass_mₑ": 26, "hole_masses_by_direction_mₑ": {"at 13° from [101]": 17, "at 9° from [10−1]": 19, "along b": "over 50"}, "hole_density_of_states_mass_mₑ": 10, "effective_density_of_valence_states_at_300_K_per_cm3": 8.5e+20, "valence_top_at": "near k = (0.52, 0, −0.46)", "distance_to_the_next_valence_band_of_its_spin_eV": 0.5, "distance_to_the_valence_top_of_the_other_spin_eV": 2.09}, "ground_state": {"method": "r²SCAN", "program": "dft", "energy_above_hull_meV_per_atom": 0, "magnetic_order": "ferromagnetic", "kind_of_order_is_decided_in_this_method": false}, "notes_on_the_results": {"notes": ["Electrons, whose edge lies at Γ: 6.95 mₑ along a, 15.3 along b and 230 normal to the ab plane, with a harmonic mean of 14.0. Their density-of-states mass, that of one band with both spins which would hold as many carriers as all their valleys do, is 8.43 mₑ. At the edge's own wavevector, the next band of its spin lies 0.14 eV higher. Among the states within 0.1 eV of the edge, that vertical distance falls to about 0.02 eV. The other spin's edge lies about 0.51 eV higher.", "Holes, whose edge lies at a point near k = (0.52, 0, −0.46): 17.1 mₑ at 13° from [101], 18.6 at 9° from [10−1] and 210 along b, with a harmonic mean of 25.6. Their density-of-states mass, that of one band with both spins which would hold as many carriers as all their valleys do, is 10.5 mₑ. At the edge's own wavevector, the next band of its spin lies 0.58 eV lower. Among the states within 0.1 eV of the edge, that vertical distance falls to about 0.50 eV. The other spin's edge lies about 2.09 eV lower.", "HSE06 puts the valence top at zone-boundary point k = (0, 1, 0), so the holes' masses may differ from these.", "The gap of these bands, 1.13 eV, is well under HSE06's, 3.05, so their edges may be other states than the real ones, or have other shapes.", "The remaining notes are on the crystal's structure and ground state.", "The magnetic order is undecided, since the lowest states are too close to rank with confidence."], "on_the_method": {"known_error": "We have no test on magnets or on bands as narrow as its electrons' and holes', whose masses depend strongly on the functional, and whose real carriers often hop as small polarons."}}, "run_times": {"this_property": ["r²SCAN single point with band energies, 5 runs (12 atoms, 192 k-points, spin-polarised): from 36 s (bands at 77 k-points) to 90 s (bands at 320 k-points) on 16 vCPUs (Intel Xeon), summing to 5.0 min.", "BoltzTraP2, band interpolation and Boltzmann transport (12 atoms, 5 bands, 223 irreducible k-points): 4 s on 4 vCPUs (Intel Xeon).", "Together these used 81 vCPU-minutes."]}}